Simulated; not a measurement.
{"formula": "Y11Mg9Ni4", "space_group": "Cmmm", "property": "magnetic ground state among collinear orders", "method": {"name": "r²SCAN", "program": "dft", "known_error": "On metals with no moment on V to Ni or in an f shell in our tests, it told rightly whether a magnet has a net moment or is an antiferromagnet in 4 of 7, gave moments to 7 of 18 that have no magnetic order, and made weak magnets' moments several times too large. Its competing phases and elements may have used any of our builds. Put on one zero, their energies agreed within 0.13 meV per atom in nine of ten, but about one magnetic run in fifty ended in another state."}, "notes": ["The moments are spins alone, and a site's is that within a sphere whose radius is about 0.4 of its atom's shortest bond.", "A label such as Y1 counts that element's sites, in the structure's order.", "The polarisation is averaged over about 0.1 eV."], "caution": "Some of these results are doubtful; see the notes after them.", "structure": {"cell": {"a": 14.69, "b": 22.215, "c": 3.602}, "sites": [["Y", "2a", 0, 0, 0], ["Y", "4g", 0.3139, 0, 0], ["Y", "4i", 0, 0.1556, 0], ["Y", "4i", 0, 0.3731, 0], ["Y", "8p", 0.2477, 0.334, 0], ["Mg", "2c", 0.5, 0, 0.5], ["Mg", "8q", 0.1051, 0.2599, 0.5], ["Mg", "8q", 0.1502, 0.0697, 0.5], ["Ni", "8q", 0.1474, 0.4002, 0.5]], "relaxed_in": "r²SCAN", "starting_structure": "a calculated one from the Alexandria database"}, "values": {"magnetic_order": "ferromagnetic", "kind_of_order_is_decided_in_this_method": false, "net_moment_μB_per_formula_unit": 1.1, "magnetisation_T": 0.022, "site_moments_μB": {"Y1": 0.17, "Y3": 0.13}, "spin_polarisation_at_fermi_level_percent": 2, "list_of_orders": [{"order": "spins opposed in half of the Y1–Y1 pairs at 13.34 Å", "energy_meV_per_magnetic_atom": -0.9}, {"order": "spins opposed in all of the Y1–Y1 pairs at 13.34 Å", "energy_meV_per_magnetic_atom": -0.3}, {"order": "parallel spins", "energy_meV_per_magnetic_atom": 0}, {"order": "no moments", "energy_meV_per_magnetic_atom": 3.9}]}, "ground_state": {"method": "r²SCAN", "program": "dft", "energy_above_hull_meV_per_atom": 5}, "notes_on_the_results": {"notes": ["By their coarse meshes of k-points, the list's energies can be several meV off.", "The magnetic order is undecided, since the lowest states are too close to rank with confidence. One of them has opposed spins and no net moment, and the values are for another. DFT often gives a metal weak moments that the real one lacks, so this one's may not be real.", "This is the lowest state found from eight collinear starts. The list's distances and energies, per magnetic atom, are from rougher runs with fewer k-points, on the structure relaxed from parallel spins. With the full k-points, and relaxed only where that promised a gain, the best other state lies within 0.1 meV per magnetic atom of it. The atoms that count as magnetic here are 3/11 of the Y."]}}